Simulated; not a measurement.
{"formula": "TiS", "space_group": "P-6m2", "property": "plasma frequency and Fermi velocity", "method": {"name": "r²SCAN", "program": "The DFT code and BoltzTraP2 26.3.1", "known_error": "In our tests on 28 metals, its plasma frequencies missed the measured ones by 13% in the median and were mostly too high, most of all in the magnets Fe and FeSn, at 1.7 and 2.6 times the measured."}, "notes": ["BoltzTraP2 interpolated the bands from 484 irreducible k-points. The sums over the Fermi surface are at 300 K, without spin–orbit coupling. The plasma frequency is Drude's, unscreened. All electrons are taken to have one mean free path λ, which isn't calculated. Correlations that make electrons heavier are left out."], "caution": "Some of these results are doubtful; see the notes after them.", "values": {"plasma_frequency_eV": 1.32, "rms_fermi_velocity_1e5_m_per_s": 2.6, "resistivity_times_mean_free_path_1e-16_ohm_m2": 86.1, "lowest_plasma_frequency_eV": 1.27, "highest_plasma_frequency_eV": 1.41, "resistivity_times_mean_free_path_along_best_axis_1e-16_ohm_m2": 81.0, "resistivity_times_mean_free_path_along_worst_axis_1e-16_ohm_m2": 88.9}, "structure": {"cell": {"a": 3.266, "c": 3.212}, "sites": [["Ti", "1a", 0, 0, 0], ["S", "1d", "1/3", "2/3", 0.5]], "relaxed_in": "r²SCAN", "starting_structure": "a calculated one from the Materials Project"}, "ground_state": {"method": "r²SCAN", "program": "dft", "energy_above_hull_meV_per_atom": 0, "magnetic_order": "none"}, "notes_on_the_results": {"notes": ["The plasma frequency is 1.27 eV in the ab plane and 1.41 along c, with a root mean square of 1.32.", "The resistivity times λ is 88.9 × 10⁻¹⁶ Ω m² in the ab plane and 81.0 along c, with a harmonic mean of 86.1.", "In this method it has few carriers, whose number rests on a slight overlap of the bands, so these figures are only rough."]}, "run_times": {"this_property": ["r²SCAN single point with band energies, 3 runs (2 atoms, 12×12×12 k-mesh): from 4 s (bands at 192 k-points) to 5 s (bands at 320 k-points) on 4 vCPUs, summing to 14 s.", "BoltzTraP2, band interpolation and Boltzmann transport, 2 runs (2 atoms, 3 bands): 4 s (192 irreducible k-points) and 5 s (484 irreducible k-points) on 4 vCPUs (Intel Xeon).", "Together these used 92 vCPU-seconds."]}}